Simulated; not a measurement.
{"series": "Capture at the levels of Te_As–v_As in zinc-blende GaAs", "what_changes": "the charge", "about": "These values are gathered from the members' own records, and the series may have further members that aren't given here. A pair of members is compared in the methods that have both. The methods disagree on it if two put it in opposite orders, each by more than any stated margin, and it's otherwise too close to tell if one is within that margin. Signs are counted likewise. A percentage is null where the mean size is within the margin. Agreement between methods doesn't show that they're right.", "quantities": [{"quantity": "the level above the valence band, in eV", "methods_and_checks": ["DFT, in supercells of 120 to 224 sites, with the screened hybrid HSE06, r²SCAN with 1/ε∞ of exact exchange (DD-r²SCAN), the middle-range hybrid HISS and plain r²SCAN. Each has its own band edges and its own curves, along the line between the two charges' minima. A small v is a vacancy. HSE06's levels passed their lab check, missing 55 measured ones, mostly in Si, Ge and GaN, by 0.13 eV on average (10% of the gap), while HISS's and r²SCAN's failed it. HSE06's differences within a host missed by 0.14 eV, nearly their own mean size, its only three in oxides were about 0.4 eV too shallow, and no gate oxide or silicon nitride was checked."], "members": [{"member": "(+2/+1)", "note": "+1 is never the stable charge. Its own record has further notes.", "HSE06": 0.65, "DD-r²SCAN": 0.61, "HISS": 0.88}, {"member": "(+1/0)", "note": "+1 is never the stable charge. Its own record has further notes.", "HSE06": 0.36, "DD-r²SCAN": 0.41, "r²SCAN": 0.19}]}, {"quantity": "the mean of the two charges' relaxation energies, in eV", "methods_and_checks": ["DFT, in supercells of 120 to 224 sites, with the screened hybrid HSE06, r²SCAN with 1/ε∞ of exact exchange (DD-r²SCAN), the middle-range hybrid HISS and plain r²SCAN. Each has its own band edges and its own curves, along the line between the two charges' minima. A small v is a vacancy. These missed their lab check: 20 in HSE06, mostly in GaN, were too large by 0.17 eV on average (53% of their mean), as an offset and not a factor, though changes within a host were good to 28%."], "members": [{"member": "(+2/+1)", "note": "+1 is never the stable charge. Its own record has further notes."}, {"member": "(+1/0)", "note": "+1 is never the stable charge. Its own record has further notes. HSE06's, DD-r²SCAN's and r²SCAN's rest on an extended curve."}]}, {"quantity": "the classical barrier to capturing a hole, in eV, where the level is in the gap and the curves give one under 2.5", "methods_and_checks": ["DFT, in supercells of 120 to 224 sites, with the screened hybrid HSE06, r²SCAN with 1/ε∞ of exact exchange (DD-r²SCAN), the middle-range hybrid HISS and plain r²SCAN. Each has its own band edges and its own curves, along the line between the two charges' minima. A small v is a vacancy. These missed their lab check: half of 16 in HSE06 were 0.12 to 2.3 eV where the measured activation energy is under 0.09, so a high one doesn't show that the real capture is slow."], "members": [{"member": "(+2/+1)", "note": "+1 is never the stable charge. Its own record has further notes.", "HSE06": 0.05, "DD-r²SCAN": 0.03, "r²SCAN": 0.0}, {"member": "(+1/0)", "note": "+1 is never the stable charge. Its own record has further notes. HSE06's, DD-r²SCAN's and r²SCAN's rest on an extended curve.", "HSE06": 0.01, "DD-r²SCAN": 0.0, "r²SCAN": 0.05}]}]}